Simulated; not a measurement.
{"formula": "CsAgAcBr5", "space_group": "C2/c", "property": "electric field gradients and quadrupole couplings", "method": {"name": "r²SCAN+rVV10", "program": "dft", "known_error": "In our tests on 74 crystals, 83 quadrupole couplings of various elements lay typically 10% from the measured ones, and within 25% four times in five, though small ones can be far off."}, "notes": ["The gradients are for atoms at rest. Vzz is the tensor's principal value of largest size. A coupling is the size of eQVzz/h, for the isotope's tabulated quadrupole moment Q (Stone, IAEA, INDC(NDS)-0833, 2021). A site's number counts its element's sites in the structure's order.", "We haven't compared a gradient at Ac with measurement, so the known error doesn't cover it.", "The values leave out spin–orbit coupling.", "The remaining notes are on the crystal's structure and ground state.", "r²SCAN+rVV10 puts Cu's and Ag's filled d levels too high, so such a compound's gap is typically 1 to 2 eV too narrow, and can close."], "caution": "Some of these results are doubtful; see the notes after them.", "structure": {"cell": {"a": 9.436, "b": 13.119, "c": 10.841, "beta": 108.14}, "sites": [["Cs", "4e", 0, 0.3693, 0.25], ["Ag", "4e", 0, 0.6766, 0.25], ["Ac", "4a", 0, 0, 0], ["Br", "4e", 0, 0.1002, 0.25], ["Br", "8f", 0.1246, 0.2041, 0.6104], ["Br", "8f", 0.1834, 0.4241, 0.9583]], "relaxed_in": "r²SCAN+rVV10", "starting_structure": "a calculated one from the Alexandria database"}, "values": {"sites": {"Cs": {"Vzz_1e21_V_per_m2": 5.73, "asymmetry": 0.68, "isotope": "133Cs", "quadrupole_coupling_size_MHz": 0.475, "highest_NQR_line_MHz": 0.097}, "Ag": {"Vzz_1e21_V_per_m2": -3.39, "asymmetry": 0.27}, "Ac": {"Vzz_1e21_V_per_m2": -10.3, "asymmetry": 0.94}, "Br1": {"Vzz_1e21_V_per_m2": 6.07, "asymmetry": 0.95, "Vzz_axis": "at 26° to its shortest bond (to Ac)", "isotope": "79Br", "quadrupole_coupling_size_MHz": 45.3, "highest_NQR_line_MHz": 25.8}, "Br2": {"Vzz_1e21_V_per_m2": 11.7, "asymmetry": 0.25, "Vzz_axis": "at 16° to its shortest bond (to Ag)", "isotope": "79Br", "quadrupole_coupling_size_MHz": 87.0, "highest_NQR_line_MHz": 44.0}, "Br3": {"Vzz_1e21_V_per_m2": 13.2, "asymmetry": 0.48, "Vzz_axis": "towards a neighbouring Ag", "isotope": "79Br", "quadrupole_coupling_size_MHz": 98.9, "highest_NQR_line_MHz": 51.3}}}, "ground_state": {"method": "r²SCAN+rVV10", "program": "dft", "energy_above_hull_meV_per_atom": 112, "magnetic_order": "none"}, "notes_on_the_results": {"notes": ["By Löwdin's projections, Br1's p orbital along the axis of Vzz holds 1.72 electrons, and the two across it 1.80 each on average; Br2's p orbital along the axis of Vzz holds 1.76 electrons, and the two across it 1.83 each on average; Br3's p orbital along the axis of Vzz holds 1.76 electrons, and the two across it 1.84 each on average. These counts move charge from anions to cations, so they compare only between sites with like neighbours, and to about 0.03 electron. In our tests an imbalance of under 0.2 electron followed the gradient poorly.", "Where the asymmetry is near 1, Vzz's sign and axis say little."]}, "run_times": {"this_property": ["r²SCAN+rVV10 single point with electric field gradients (16 atoms, 63 k-points): 22 s on 16 vCPUs (Intel Xeon).", "r²SCAN+rVV10 single point (16 atoms, 63 k-points): 24 s on 16 vCPUs (Intel Xeon).", "Together these used 12 vCPU-minutes."]}}